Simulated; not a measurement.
{"formula": "RbNa2Ag3Sb2", "space_group": "R-3m", "property": "relaxed structure and formation energy", "method": {"name": "r²SCAN+rVV10", "program": "dft"}, "notes": ["A learned potential took the relaxation's first steps, and DFT finished it. No distortion of lower symmetry was looked for, except any that an order of spins or orbitals brings, so the crystal may be unstable against one.", "The values with spin–orbit coupling rest on a further run, with no atom moved. All the others leave it out.", "The hull is built from a list of measured and predicted phases of these elements, in the same method. Most of those were relaxed by a learned potential and then loosely by DFT, which in a few left the potential's cell as it was.", "In our tests the cohesive energies of 22 transition metals missed by 0.4 eV per atom on average, and a compound carries its elements' errors in proportion.", "The formation energy is relative to bcc Rb, bcc Na, fcc Ag and rhombohedral Sb.", "Our list of phases has no other structure of this formula, so none was compared.", "Without spin–orbit coupling, a narrow gap in r²SCAN+rVV10 of a compound of Sb, Te, Hg or Tl can be too wide as well as too narrow.", "With spin–orbit coupling a gap in r²SCAN+rVV10 is usually too narrow, so it needn't be nearer the real one than the gap without."], "structure": {"cell": {"a": 5.804, "c": 22.419}, "sites": [["Rb", "3a", 0, 0, 0], ["Na", "6c", 0, 0, 0.4156], ["Ag", "9d", 0.5, 0, 0.5], ["Sb", "6c", 0, 0, 0.2623]], "relaxed_in": "r²SCAN+rVV10", "before_relaxation": {"source": "a calculated one, made by putting other elements into a structure from the Materials Project or the Crystallography Open Database and relaxing it with the learned potential PET-OMat", "space_group": "R-3m", "cell": {"a": 5.909, "c": 22.767}, "sites": [["Rb", "3a", 0, 0, 0], ["Na", "6c", 0, 0, 0.4184], ["Ag", "9d", 0.5, 0, 0.5], ["Sb", "6c", 0, 0, 0.2621]]}}, "values": {"formation_energy_eV_per_atom": -0.357, "energy_above_hull_meV_per_atom": 0, "cohesive_energy_eV_per_atom": 2.63, "band_gap_eV": 0.75, "gap_is_direct": true, "least_direct_gap_eV": 0.75, "density_g_per_cm3": 5.32, "volume_Å3_per_atom": 27.25, "magnetic_order": "none", "formation_energy_with_spin_orbit_eV_per_atom": -0.357, "band_gap_with_spin_orbit_eV": 0.6, "least_direct_gap_with_spin_orbit_eV": 0.6, "dimensions_of_bonding": 3, "is_polar": false, "nearest_neighbours_Å": {"Ag–Sb": 2.72, "Na–Sb": 3.36, "Rb–Sb": 3.71}, "neighbours": {"Rb": "6 Sb at 3.71 Å, 6 Na at 3.82 Å and 6 Ag at 4.10 Å", "Na": "4 Sb (3 at 3.36 and 1 at 3.44 Å), 6 Ag at 3.46 Å, 1 Na at 3.79 Å and 3 Rb at 3.82 Å", "Ag": "2 Sb at 2.72 Å, 4 Ag at 2.90 Å, 4 Na at 3.46 Å and 2 Rb at 4.10 Å", "Sb": "3 Ag at 2.72 Å, 4 Na (3 at 3.36 and 1 at 3.44 Å) and 3 Rb at 3.71 Å"}, "lowest_mixture_of_other_formulas": [{"formula": "Na2AgSb", "space_group": "Cmcm", "share_of_atoms": 0.5, "formation_energy_eV_per_atom": -0.419, "structure_is_from": "the Materials Project"}, {"formula": "RbSb", "space_group": "P2_1/c", "share_of_atoms": 0.25, "formation_energy_eV_per_atom": -0.569, "structure_is_from": "the Materials Project"}, {"formula": "Ag", "share_of_atoms": 0.25}], "energy_above_that_mixture_meV_per_atom": -5}, "notes_on_the_results": {"notes": ["No moments survive from a start with parallel spins.", "The band gap is direct, at the zone-boundary point k = (0, 0, 1.5). Here k is in the reciprocal axes of the conventional cell."], "on_the_method": {"known_error": "On compounds with a large volume per atom in our tests, it missed measured formation enthalpies by 0.06 eV per atom and volumes by 1.7% on average. Its competing phases and elements may have used any of our builds. Put on one zero, their energies agreed within 0.13 meV per atom in nine of ten, but about one magnetic run in fifty ended in another state."}}, "run_times": {"relaxation_and_ground_state": ["r²SCAN+rVV10 single point, 3 runs (8 atoms): from 8 s (108 k-points) to 15 s (49 k-points, spin-polarised) on 4 vCPUs (Intel Xeon), summing to 36 s.", "r²SCAN+rVV10 relaxation (8 atoms, 49 k-points, 5 steps): 9 s on 4 vCPUs (Intel Xeon).", "r²SCAN+rVV10 single point with band energies (8 atoms, 108 k-points, bands at 90 k-points): 7 s on 16 vCPUs (Intel Xeon).", "r²SCAN+rVV10 single point with band energies (8 atoms, 108 k-points, bands at 28 k-points): 14 s on 4 vCPUs (Intel Xeon).", "r²SCAN+rVV10+SOC single point with band energies, 2 runs (8 atoms, 108 k-points): 8 s (bands at 8 k-points) and 8 s (with a search for the band edges over many further k-points) on 16 vCPUs.", "Together these used 10 vCPU-minutes."]}}